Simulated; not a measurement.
{"formula": "Sb4Te3", "space_group": "R-3m", "property": "relaxed structure and formation energy", "method": {"name": "r²SCAN+rVV10", "program": "dft", "known_error": "On layered crystals in our tests, it missed measured formation enthalpies by 0.08 eV per atom and volumes by 1.9% on average. Its competing phases and elements may have used any of our builds. Put on one zero, their energies agreed within 0.13 meV per atom in nine of ten, but about one magnetic run in fifty ended in another state."}, "notes": ["The values with spin–orbit coupling rest on a further run, with no atom moved. All the others leave it out.", "The hull is built from a list of measured and predicted phases of these elements, in the same method. Most of those were relaxed by a learned potential and then loosely by DFT, which in a few left the potential's cell as it was.", "A label such as Sb1 counts that element's sites, in the structure's order.", "The formation energy is relative to rhombohedral Sb and trigonal Te.", "Its two gaps alone don't show whether spin–orbit coupling has inverted the bands."], "caution": "Some of these results are doubtful; see the notes after them.", "values": {"formation_energy_eV_per_atom": -0.087, "energy_above_hull_meV_per_atom": 6, "cohesive_energy_eV_per_atom": 2.76, "band_gap_eV": 0.0, "states_at_fermi_level_per_eV_per_atom": 0.03, "unenhanced_sommerfeld_coefficient_mJ_per_K2_per_mol_of_atoms": 0.07, "density_g_per_cm3": 6.41, "volume_Å3_per_atom": 32.19, "magnetic_order": "none", "formation_energy_with_spin_orbit_eV_per_atom": -0.08, "band_gap_with_spin_orbit_eV": 0.05, "dimensions_of_bonding": 2, "is_polar": false, "nearest_neighbours_Å": {"Sb–Sb": 2.92, "Sb–Te": 3.01}, "neighbours": {"Sb1": "3 Sb at 2.92 Å and 3 Te at 3.60 Å", "Sb2": "6 Te (3 at 3.01 and 3 at 3.17 Å) [SbTe₆ octahedron]", "Te1": "6 Sb at 3.17 Å", "Te2": "6 Sb (3 at 3.01 and 3 at 3.60 Å)"}, "lowest_mixture_of_other_formulas": [{"formula": "Sb8Te9", "space_group": "R-3m", "share_of_atoms": 0.809, "formation_energy_eV_per_atom": -0.115}, {"formula": "Sb", "share_of_atoms": 0.191}], "energy_above_that_mixture_meV_per_atom": 6}, "structure": {"cell": {"a": 4.304, "c": 42.137}, "sites": [["Sb", "6c", 0, 0, 0.1485], ["Sb", "6c", 0, 0, 0.2868], ["Te", "3a", 0, 0, 0], ["Te", "6c", 0, 0, 0.4201]], "relaxed_in": "r²SCAN+rVV10", "before_relaxation": {"source": "a calculated one from the Materials Cloud three-dimensional crystals database, as copied in the data set Massive Atomic Diversity", "space_group": "R-3m", "cell": {"a": 4.302, "c": 40.429}, "sites": [["Sb", "6c", 0, 0, 0.1475], ["Sb", "6c", 0, 0, 0.2855], ["Te", "3a", 0, 0, 0], ["Te", "6c", 0, 0, 0.4232]]}}, "notes_on_the_results": {"notes": ["DFT reaches this structure both by itself and after a learned potential has taken the relaxation's first steps. No distortion of lower symmetry was looked for, except any that an order of spins or orbitals brings, so the crystal may be unstable against one.", "The states at the Fermi level are averaged over about 0.1 eV. Its bands overlap so little that this average may be what gives it most of them, so they and the Sommerfeld coefficient are only rough.", "Through its 3 Te, Sb1 shares edges with 3 Sb, and corners with 9 Sb (Sb–Te–Sb 73 to 168°). Through its 6 Te, Sb2 shares edges with 12 Sb, and corners with 6 Sb (Sb–Te–Sb 168 to 180°).", "The strongest bonds, judged by their lengths, form layers, and the shortest contact between those is Sb–Te at 3.60 Å.", "Another structure of this formula, a measured one (COD 7113353) in space group R-3m too, lies 5 meV per atom below the crystal, which counts as a tie, and has nearly the same volume.", "The relaxed crystal is itself among the listed phases.", "No moments survive from a start with parallel spins.", "It has no gap, as the valence and conduction bands overlap, by at least 0.09 eV.", "Its bands, in r²SCAN+rVV10, touch or overlap only slightly, and that functional can close a real gap."]}, "run_times": {"relaxation_and_ground_state": ["r²SCAN+rVV10 single point, 2 runs (7 atoms, spin-polarised): 9 s (64 k-points) and 10 s (49 k-points) on 4 vCPUs (AMD EPYC).", "r²SCAN+rVV10 relaxation, 3 runs (7 atoms): from 12 s (100 k-points, 2 steps) to 22 s (100 k-points, 8 steps) on 4 vCPUs (Intel Xeon), summing to 49 s.", "r²SCAN+rVV10 relaxation (7 atoms, 196 k-points, 8 steps): 9 s on 16 vCPUs (AMD EPYC).", "r²SCAN+rVV10 single point with band energies, 2 runs (7 atoms, 98 k-points): 7 s (bands at 89 k-points) and 16 s (bands at 341 k-points) on 16 vCPUs (AMD EPYC).", "r²SCAN+rVV10 single point with band energies, 3 runs (7 atoms, 98 k-points): from 11 s (bands at 41 k-points) to 14 s (bands at 50 k-points) on 4 vCPUs (Intel Xeon), summing to 37 s.", "r²SCAN+rVV10 single point with density of states (7 atoms, 100 k-points, 800-point k-mesh for the density of states): 6 s on 16 vCPUs (AMD EPYC).", "r²SCAN+rVV10+SOC single point with density of states (7 atoms, 100 k-points, 800-point k-mesh for the density of states): 13 s on 16 vCPUs (AMD EPYC).", "r²SCAN+rVV10+SOC single point with band energies, 2 runs (7 atoms, 100 k-points): 9 s (bands at 11 k-points) and 28 s (with a search for the band edges over many further k-points) on 16 vCPUs (AMD EPYC).", "Together these used 30 vCPU-minutes."]}}